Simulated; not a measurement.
{"formula": "Tl3NbS4", "space_group": "P-1", "property": "relaxed structure and formation energy", "method": {"name": "r²SCAN+rVV10", "program": "our DFT code"}, "notes": ["The values with spin–orbit coupling rest on a further run, with no atom moved. All the others leave it out. In our tests on six compounds, our DFT code and VASP differed by 0.01 eV per atom on average in the coupling's effect on the formation energy.", "The hull is built from a list of measured and predicted phases of these elements, in the same method. Most of those were relaxed by a learned potential and then loosely by DFT, which in a few left the potential's cell as it was.", "In our tests the cohesive energies of 22 transition metals missed by 0.4 eV per atom on average, and a compound carries its elements' errors in proportion.", "Without spin–orbit coupling, which lowers free atoms of Tl, Pb, Bi and Po, the cohesive energy is too high.", "A label such as Tl1 counts that element's sites, in the structure's order.", "The formation energy is relative to hcp Tl, bcc Nb and orthorhombic S₈.", "The gap in r²SCAN+rVV10 is typically 20 to 30% too narrow, by our tests.", "With spin–orbit coupling a gap in r²SCAN+rVV10 is usually too narrow, so it needn't be nearer the real one than the gap without."], "caution": "Some of these results are doubtful; see the notes after them.", "structure": {"cell": {"a": 6.355, "b": 6.389, "c": 11.556, "alpha": 94.67, "beta": 95.64, "gamma": 105.58}, "sites": [["Tl", "2i", 0.0364, 0.0405, 0.2799], ["Tl", "2i", 0.2485, 0.7554, 0.0025], ["Tl", "2i", 0.2774, 0.7353, 0.4962], ["Nb", "2i", 0.4587, 0.4683, 0.7547], ["S", "2i", 0.1835, 0.5362, 0.2355], ["S", "2i", 0.2798, 0.2936, 0.5759], ["S", "2i", 0.2936, 0.2987, 0.9024], ["S", "2i", 0.4606, 0.8255, 0.7638]], "relaxed_in": "r²SCAN+rVV10", "before_relaxation": {"source": "a calculated one from the Open Quantum Materials Database", "space_group": "P-1", "cell": {"a": 6.475, "b": 6.698, "c": 11.901, "alpha": 93.97, "beta": 96.79, "gamma": 107.45}, "sites": [["Tl", "2i", 0.0379, 0.0554, 0.28], ["Tl", "2i", 0.2736, 0.7412, 0.0113], ["Tl", "2i", 0.3021, 0.7288, 0.4859], ["Nb", "2i", 0.4391, 0.4749, 0.7516], ["S", "2i", 0.2069, 0.5294, 0.235], ["S", "2i", 0.2567, 0.302, 0.5761], ["S", "2i", 0.2802, 0.3044, 0.8961], ["S", "2i", 0.4514, 0.8206, 0.7618]]}}, "values": {"formation_energy_eV_per_atom": -0.771, "energy_above_hull_meV_per_atom": 0, "cohesive_energy_eV_per_atom": 4.04, "band_gap_eV": 2.37, "gap_is_direct": false, "least_direct_gap_eV": 2.39, "density_g_per_cm3": 6.2, "volume_Å3_per_atom": 27.93, "magnetic_order": "none", "formation_energy_with_spin_orbit_eV_per_atom": -0.714, "band_gap_with_spin_orbit_eV": 2.25, "least_direct_gap_with_spin_orbit_eV": 2.27, "dimensions_of_bonding": 3, "is_polar": false, "nearest_neighbours_Å": {"Nb–S": 2.27, "Tl–S": 3.04}, "neighbours": {"Tl1": "7 S at 3.08 to 3.66 Å and 2 Tl at 3.75 and 3.83 Å", "Tl2": "8 S (4 at 3.13 to 3.20 and 4 at 3.61 to 3.70 Å)", "Tl3": "6 S at 3.04 to 3.61 Å and 3 Tl (1 at 3.75, 1 at 3.77 and 1 at 3.83 Å)", "Nb": "4 S (2 at 2.27, 1 at 2.29 and 1 at 2.30 Å) [NbS₄ tetrahedron]", "S1 and S3": "1 Nb at 2.27 to 2.29 Å and 5 Tl (3 at 3.08 to 3.15 and 2 at 3.60 to 3.70 Å)", "S2": "1 Nb at 2.30 Å and 6 Tl at 3.04 to 3.66 Å", "S4": "1 Nb at 2.27 Å and 5 Tl at 3.15 to 3.61 Å"}, "shortest_distances_of_other_pairs_Å": {"Tl–Nb": 3.79}, "lowest_mixture_of_other_formulas": [{"formula": "Tl2S", "space_group": "P3", "share_of_atoms": 0.364, "formation_energy_eV_per_atom": -0.418, "structure_is_from": "the Materials Project"}, {"formula": "Tl2Nb3S6", "space_group": "R32", "share_of_atoms": 0.324, "formation_energy_eV_per_atom": -1.159, "structure_is_by_analogy": true}, {"formula": "Tl4Nb2S11", "space_group": "P-1", "share_of_atoms": 0.312, "formation_energy_eV_per_atom": -0.66, "structure_is_from": "the Materials Project"}], "energy_above_that_mixture_meV_per_atom": -37}, "measured": ["Measured on Tl3NbS4 (I-43m): band gap 2.58 eV.", "Measured on Tl3NbS4 (I-43m): optical gap 2.5 eV (optical transmittance edge)."], "notes_on_the_results": {"notes": ["DFT reaches this structure both by itself and after a learned potential has taken the relaxation's first steps. No distortion of lower symmetry was looked for, except any that an order of spins or orbitals brings, so the crystal may be unstable against one.", "Through its 7 S, Tl1 shares faces with 4 Tl, edges with 5 Tl and 2 Nb, and corners with 8 Tl and 3 Nb. Through its 8 S, Tl2 shares faces with 4 Tl, edges with 4 Tl and 2 Nb, and corners with 10 Tl and 4 Nb. Through its 6 S, Tl3 shares faces with 2 Tl, edges with 6 Tl and 2 Nb, and corners with 10 Tl (Tl–S–Tl 127 to 151°) and 2 Nb. Through its 4 S, Nb shares edges with 6 Tl, and corners with 9 Tl.", "Another structure of this formula, one from the Materials Project in space group I-43m, lies 1 meV per atom below the crystal, which counts as a tie, and has nearly the same volume.", "No moments survive from a start with parallel spins.", "The band gap is indirect, from the zone-boundary point k = (0.5, 0, −0.5) to Γ. The least direct gap lies at the zone-boundary point k = (0.5, 0, −0.5). Here k is in the reciprocal axes of the conventional cell."], "on_the_method": {"known_error": "On compounds with a large volume per atom in our tests, it missed measured formation enthalpies by 0.06 eV per atom and volumes by 1.7% on average. Its competing phases and elements may have used any of our builds. Put on one zero, their energies agreed within 0.13 meV per atom in nine of ten, but about one magnetic run in fifty ended in another state."}}, "run_times": {"relaxation_and_ground_state": ["The learned potential PET-MAD, first guess at the structure, which DFT may not use (16 atoms): 20 s on 4 vCPUs (AMD EPYC).", "Our DFT code, r²SCAN+rVV10 single point, 2 runs (16 atoms, spin-polarised): 8 s (24 k-points) and 13 s (18 k-points) on 16 vCPUs (Intel Xeon).", "Our DFT code, r²SCAN+rVV10 single point (16 atoms, 18 k-points): 10 s on 4 vCPUs (Intel Xeon).", "Our DFT code, r²SCAN+rVV10 relaxation, 5 runs (16 atoms): from 9 s (18 k-points, 4 steps) to 23 s (18 k-points, 13 steps) on 16 vCPUs (Intel Xeon), summing to 75 s.", "Our DFT code, r²SCAN+rVV10 single point with band energies, 3 runs (16 atoms, 24 k-points): from 10 s (bands at 15 k-points) to 19 s (bands at 114 k-points) on 16 vCPUs (Intel Xeon), summing to 47 s.", "Our DFT code, r²SCAN+rVV10+SOC single point with band energies, 2 runs (16 atoms, 18 k-points): 22 s (with a search for the band edges over many further k-points) and 26 s (bands at 13 k-points) on 16 vCPUs (Intel Xeon).", "Together these used 53 vCPU-minutes."]}}